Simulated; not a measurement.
{"formula": "HfTi2InB", "space_group": "P4/mmm", "property": "magnetic ground state among collinear orders", "method": {"name": "r²SCAN", "program": "dft", "known_error": "On metals with no moment on V to Ni or in an f shell in our tests, it told rightly whether a magnet has a net moment or is an antiferromagnet in 4 of 7, gave moments to 7 of 18 that have no magnetic order, and made weak magnets' moments several times too large. Its competing phases and elements may have used any of our builds. Put on one zero, their energies agreed within 0.13 meV per atom in nine of ten, but about one magnetic run in fifty ended in another state."}, "notes": ["The moments are spins alone, and a site's is that within a sphere whose radius is about 0.4 of its atom's shortest bond.", "The values with spin–orbit coupling rest on a further run, with no atom moved and the spins started along c. All the others leave it out."], "caution": "Some of these results are doubtful; see the notes after them.", "values": {"magnetic_order": "antiferromagnetic", "kind_of_order_is_decided_in_this_method": true, "net_moment_μB_per_formula_unit": 0.0, "site_moments_μB": {"Ti": [0.28, -0.28]}, "with_spin_orbit": {"sizes_of_spin_moments_μB": {"Ti": 0.29}}, "without_it_on_the_same_k_points": {"sizes_of_spin_moments_μB": {"Ti": 0.29}}, "list_of_orders": [{"order": "the ground state's order (spins opposed in half of the Ti–Ti pairs at 3.08 Å and all at 4.53 Å)", "energy_meV_per_magnetic_atom": -11.9}, {"order": "spins opposed in none of the Ti–Ti pairs at 3.08 Å and all at 4.53 Å (0.2 μB on Ti)", "energy_meV_per_magnetic_atom": -2.5}, {"order": "no moments", "energy_meV_per_magnetic_atom": 0}]}, "structure": {"cell": {"a": 4.356, "c": 4.54}, "sites": [["Hf", "1a", 0, 0, 0], ["Ti", "2e", 0, 0.5, 0.5], ["In", "1c", 0.5, 0.5, 0], ["B", "1b", 0, 0, 0.5]], "relaxed_in": "r²SCAN", "starting_structure": "a calculated one from the Alexandria database"}, "ground_state": {"method": "r²SCAN", "program": "dft", "energy_above_hull_meV_per_atom": 35}, "notes_on_the_results": {"notes": ["By their coarse meshes of k-points, the list's energies can be several meV off.", "Spins are opposed in half of the Ti–Ti pairs at 3.08 Å and in all at 4.36 Å. The spins form alternating (111) layers, 2.5 Å apart. Only some starts reach its moments, and DFT often gives such a metal moments that the real one lacks, so this one's may not be real.", "This is the lowest state found from eight collinear starts. The list's distances and energies, per Ti, are from rougher runs with fewer k-points, on the structure relaxed from parallel spins. With the two compared states relaxed and with the full k-points, this state lies 11.9 meV per Ti below the state without moments.", "In its magnetic order, a distortion strains the crystal by up to 0.3%, which is averaged out in the structure that is given."]}}